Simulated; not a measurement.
{"formula": "MgMnTe4", "space_group": "P2_1/c", "property": "refractive index and optical absorption", "method": {"name": "r²SCAN+rVV10 by independent particles, moved to HSE06's gap, without excitons, local fields, phonons or spin–orbit coupling", "program": "dft", "known_error": "We have no test on magnets, and in our tests on 54 other crystals with direct gaps over 1.2 eV, it missed the refractive index measured below the gap by 3% on average."}, "notes": ["HSE06 can hold up moments and open a false gap in a compound that is really a metal, as many with one d electron or a mixed valence are.", "The onsets share the error of HSE06's gap. In our tests on eight chalcogenides of divalent manganese, HSE06 missed the measured gap by 0.3 eV on average, and was about 1 eV too narrow in the one oxide.", "Coordinates of k are in the reciprocal axes of the conventional cell.", "The remaining notes are on the crystal's structure and ground state.", "Without a U, the gap in r²SCAN+rVV10 of a compound with moments on an open d shell can be several times too narrow.", "r²SCAN+rVV10 can choose the wrong magnetic order, or give one to a crystal that really has none."], "caution": "Some of these results are doubtful; see the notes after them.", "structure": {"cell": {"a": 6.989, "b": 6.975, "c": 6.969, "beta": 89.81}, "sites": [["Mg", "2a", 0, 0, 0], ["Mn", "2d", 0.5, 0, 0.5], ["Te", "4e", 0.1191, 0.1113, 0.3875], ["Te", "4e", 0.391, 0.6179, 0.3831]], "relaxed_in": "r²SCAN+rVV10", "starting_structure": "a calculated one from the Materials Project"}, "values": {"refractive_index_at_long_wavelengths": 3.24, "electronic_permittivity": 10.5, "refractive_index_at_589_nm": 3.91, "refractive_index_at_589_nm_by_polarisation": {"at 26° from a": 3.7, "at 27° from c": 3.98, "along b": 4.05}, "birefringence_at_long_wavelengths": 0.066, "birefringence_at_589_nm": 0.353, "abbe_number": null, "onset_of_direct_absorption_at_1_per_μm_eV": 1.44, "onset_above_band_gap_eV": 0.33, "onset_of_direct_absorption_at_10_per_μm_eV": 1.9, "direct_absorption_at_589_nm_per_μm": 22, "efficiency_of_an_ideal_solar_cell_0.5_μm_thick_by_direct_absorption_percent": 23.7}, "ground_state": {"method": "r²SCAN+rVV10", "program": "dft", "energy_above_hull_meV_per_atom": 6, "magnetic_order": "antiferromagnetic"}, "notes_on_the_results": {"notes": ["Every transition is moved up by 0.64 eV, which makes the least direct gap 1.27 eV, as in HSE06. The band gap in HSE06 is 1.11 eV, and without phonons nothing is absorbed between the two.", "The transition across r²SCAN+rVV10's least direct gap, at the zone-boundary point k = (0, 0, 0.5), is weak: its Kane energy 2|p|²/m is 0.10 eV, as a mean over polarisations. The first transition at that point whose mean Kane energy is 1 eV or more lies 0.83 eV higher.", "Some polarisation reaches 1 per μm at 1.39 eV, and at 1.67 eV all of them do, a spread of 0.29 eV. The first polarisation lies at 22° from a and the last along b, 90° apart.", "Up to 8 eV, the mean ε₂, smoothed by 0.1 eV, has peaks of 11 at 4.4 eV and 11 at 5.9 eV.", "Light of 589 nm lies above the direct gap, so the index there is the real part of a complex one, which we haven't tested and which can change fast with the wavelength. The mean index doesn't rise from 656 nm to 486, where it is 4.20 and 3.62, so it has no Abbe number.", "Sunlight (AM1.5G) offers 44.0 mA/cm² above the band gap of 1.11 eV, of which a film 500 nm thick on a mirror, with no reflection at its front, absorbs 31.9 by direct transitions. With only the radiative loss of a perfect absorber with that gap, a film's efficiency would be 23.7%. That is as uncertain as the absorption near the edge.", "The shift exceeds the gap that it corrects, so the strength of the absorption near the edge is uncertain. Where that absorption is strong, the index is uncertain too, even at long wavelengths. In a magnet one shift for all transitions is crude, and those within an ion's own shell, which colour many such crystals, are missing. If p, d or f levels of Te form a band edge, spin–orbit coupling mixes them, which can brighten a weak or forbidden transition, though not one that parity forbids, and can shrink the spread between polarisations."]}, "run_times": {"this_property": ["HSE06 single point with band energies (12 atoms, 3×3×3 k-mesh, bands at 9 k-points, spin-polarised): 54 s on 16 vCPUs (AMD EPYC).", "r²SCAN+rVV10 single point with independent-particle optics (12 atoms, 108 k-points, 160 bands, k·p interpolation between the k-points, spin-polarised): 81 s on 16 vCPUs (AMD EPYC).", "r²SCAN+rVV10 single point with independent-particle optics (12 atoms, 108 k-points, 1 k-point for the optics, 29 empty bands, spin-polarised): 66 s on 16 vCPUs (AMD EPYC).", "Together these used 54 vCPU-minutes."]}}